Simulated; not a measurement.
{"subject": "Diffusion of one Ti adatom on bare Si(100), with buckled dimers (p(2×2))", "series": ["Adatoms on bare Si(100), with buckled dimers (p(2×2)), in which the adatom changes", "Ti adatoms on bare faces of compounds and semiconductors, in which the substrate changes"], "substrate": "The cell has H₁₆Si₅₆ and one adatom, in 10.87 × 10.87 Å at 90°, and is 24.7 Å high. The slab was cut from the bulk crystal, with 7 atomic layers and an H-capped back. The lowest 2 layers and their H are held. Its lattice constants are r²SCAN+rVV10's. The p(2×2) buckling stands in for the real face's closely related c(4×2). The clean slab was relaxed in each semilocal method, also from one random shake, which found nothing lower by over 0.02 eV.", "method": {"r²SCAN+rVV10": "Plane-wave PAW in the DFT code, with a cutoff of 510 eV (the middle of a smooth one), 2 × 2 k-points shifted off Γ, Gaussian smearing of 0.01 eV extrapolated to zero, and a dipole correction. Spin is collinear, with a free moment. Each site and saddle is converged to 0.03 eV/Å on DFT's own forces, and each saddle's DFT curvature along its path is negative or nearly zero, unless a doubt says otherwise. Forces had an SCF tolerance of 1e-6 eV an atom, which is looser than the default. Each energy had the default, and the program's search for lower electronic states.", "rev-vdW-DF2": "Converged in the same way in the same cell, with a cutoff of 510 eV. Its points began at r²SCAN+rVV10's, and it had no search of its own for other sites or paths.", "PBEsol": "Converged in the same way in the same cell, with a cutoff of 510 eV. Its points began at r²SCAN+rVV10's, and it had no search of its own for other sites or paths.", "HSE06+D3(BJ)": "Single points on r²SCAN+rVV10's structures, at 510 eV, with the search for lower electronic states. D3 has its published weights, under which its coefficients can jump along a path, so the barriers are HSE06's without it. Only each route's highest saddle was repeated.", "search": "The learned potential PET-MAD-S v1.6.0 and then PET-OMat-S v1.0.0, corrected to this case's 46 r²SCAN+rVV10 points, proposed the structures. From 17 unlike places it found 2 sites and traced 3 paths between sites. Exchange with the surface's atoms isn't covered. Every energy here is DFT's, but which sites a saddle joins, and the stability of each point in other directions, rest on that corrected potential. Routes that stop at a minimum beneath the surface weren't sought.", "left_out": "The energies have no zero-point or thermal part, and no spin–orbit coupling. The cell is neutral, and the surface has no defects but those named."}, "known_errors": ["Against 87 measured barriers on flat faces, mostly of metals, r²SCAN+rVV10's median error is 26% (0.08 eV), more often too high than too low, which misses our mark of 20%. Between cases that share an adatom or a substrate and differ by over 0.1 eV, it has the right order in 169 of 186 pairs, with a mean error of 47% of the mean difference. The measurements have errors too, and those of different laboratories sometimes differ severalfold. Only 9 of them aren't on metals (Ge(001), Si(001), TiO2(110), graphene), and there the median error is 31% (0.09 eV), or 26% in PBEsol.", "Against 26 measured adsorption energies of metal atoms, nearly all on metals, r²SCAN+rVV10's median error is 26% (0.53 eV; always guessing the measured median gives 15%), and it binds too strongly in 21. That misses our mark of 10%.", "A harder search from other starts, begun on another potential, was made for 19 random cases of this sort (4 slower ones, on the less symmetric faces above all, had not ended, and may do worse). It changed 1 of 18 barriers by over 0.03 eV (+0.12 eV), and 3 more had a value in only one of the searches. Rearranged structures are only met by chance, and it met one over 0.1 eV below the usual search's lowest in 4 of those cases. In one its lowest site was 0.1 eV (3%) lower.", "Thicker or wider slabs of this sort weren't tried with an adatom."], "meanings": "An adsorption energy is from the clean slab and the free atom, and is negative where the atom binds. A barrier for hopping is the highest saddle on the lowest route that was found from the adatom's lowest site to a copy of it, less that site's energy. A structure counts as rearranged, and not as a site, if an atom of the slab has left its place, or if the adatom lies over 2 Å below where it would touch the slab from above (by covalent radii).", "doubts": ["Some of these results are doubtful; see the notes after them."], "energies_eV": {"barrier for hopping, in the easiest direction": {"r²SCAN+rVV10": 1.354, "rev-vdW-DF2": 1.569, "PBEsol": 1.808, "HSE06": 1.0}, "adsorption energy": {"r²SCAN+rVV10": -5.088, "rev-vdW-DF2": -5.411, "PBEsol": -5.981, "HSE06+D3(BJ)": -4.525}}, "agreement_between_methods": ["The barrier for hopping spans 0.808 eV among these 4 methods, or 56% of their mean size.", "The adsorption energy spans 1.456 eV among these 4 methods, or 28% of their mean size.", "They agree on the sign of each energy that more than one of them gives."], "rates_per_second": {"about": "At 25, 100, 250 and 400 °C, for crossing one copy of that saddle from the site that its barrier counts from, by transition-state theory with no tunnelling or recrossing. Every method takes r²SCAN+rVV10's prefactors, which treat the adatom alone, on a held slab, as a quantum harmonic oscillator. The prefactors haven't been checked against measurements, and an error of 0.1 eV in a barrier changes a rate 49-fold at 25 °C and 5.6-fold at 400 °C.", "hopping, in the easiest direction": {"prefactor": "1.2e13, 1.1e13, 1.1e13, 1.1e13 (from vibrations of 4.9, 7.8 and 9.5 THz at the site, and 5.6 and 6.4 THz across the saddle)", "r²SCAN+rVV10": "1.5e-10, 5.8e-6, 9.7e-1, 7.8e2", "rev-vdW-DF2": "3.5e-14, 7.2e-9, 8.3e-3, 1.9e1", "PBEsol": "3.2e-18, 4.3e-12, 4.1e-5, 3.1e-1", "HSE06": "1.5e-4, 3.5e-1, 2.5e3, 3.5e5", "fastest_over_slowest": "4.6e13, 8.2e10, 6.1e7, 1.1e6"}}, "routes_in_r²SCAN+rVV10": {"barrier for hopping, in the easiest direction": "Routes of this height span the whole plane. On the corrected potential one of them has 2 moves, of 3.8 and 4.0 Å, and advances by (5.4, -5.4) Å."}, "sites_and_saddles_in_r²SCAN+rVV10": {"lowest site": {"nearest_neighbours_A": "2 Si at 2.40, 2 Si at 2.42, 2 Si at 2.66", "height_over_the_clean_slab's_outermost_atom_A": 0.39, "most_displaced_atom_of_the_slab": "Si, by 0.65 Å", "adatom's_Bader_charge_e": 1.27, "adatom's_Hirshfeld_moment_muB": 0.0, "highest_filled_and_lowest_empty_level_at_the_sampled_k_points_from_the_vacuum_eV": {"r²SCAN+rVV10": [-5.08, -4.48], "HSE06+D3(BJ)": [-5.26, -4.3]}, "atoms_around_the_adatom_A": "Ti 0.00 0.00 0.00; Si 2.28 0.46 -0.59; Si -2.28 -0.46 -0.58; Si 0.44 2.30 -0.58; Si -0.45 -2.30 -0.59; Si 1.25 -1.25 -1.99; Si -1.25 1.25 -1.99; Si 0.00 0.00 -3.49"}, "saddle of the hop": {"energy_over_the_lowest_site_eV": 1.354, "nearest_neighbours_A": "1 Si at 2.48, 1 Si at 2.52, 1 Si at 2.77", "height_over_the_clean_slab's_outermost_atom_A": 1.22, "most_displaced_atom_of_the_slab": "Si, by 0.52 Å", "adatom's_Bader_charge_e": 0.99, "adatom's_Hirshfeld_moment_muB": 1.84, "cell's_moment_muB": 2.0, "highest_filled_and_lowest_empty_level_at_the_sampled_k_points_from_the_vacuum_eV": {"r²SCAN+rVV10": [-4.32, -3.95], "HSE06+D3(BJ)": [-4.42, -3.81]}, "adatom's_rough_share_of_the_motion_along_the_path": 0.76, "atoms_around_the_adatom_A": "Ti 0.00 0.00 0.00; Si 1.74 0.92 -1.51; Si -1.01 -1.81 -1.44; Si -0.05 -0.02 -2.77; Si 3.41 -0.85 -1.22; Si 0.62 -3.43 -1.95"}, "other site 1": {"energy_over_the_lowest_site_eV": 0.623, "nearest_neighbours_A": "1 Si at 2.55, 1 Si at 2.64, 1 Si at 2.76, 1 Si at 2.81, 1 Si at 2.91, 1 Si at 2.95", "height_over_the_clean_slab's_outermost_atom_A": -0.07, "most_displaced_atom_of_the_slab": "Si, by 0.90 Å", "adatom's_Bader_charge_e": 1.28, "adatom's_Hirshfeld_moment_muB": 1.36, "cell's_moment_muB": 2.0, "highest_filled_and_lowest_empty_level_at_the_sampled_k_points_from_the_vacuum_eV": {"r²SCAN+rVV10": [-4.94, -4.43]}, "atoms_around_the_adatom_A": "Ti 0.00 0.00 0.00; Si 1.54 -1.22 -1.63; Si -1.38 1.64 -1.54; Si 0.36 -2.73 -0.12; Si 0.03 0.19 -2.81; Si -2.87 0.46 -0.06; Si 2.94 -0.16 -0.02; Si -0.28 3.14 -0.01"}}, "clean_surface": {"band_edges_on_a_Γ_centred_2x2_mesh_from_the_vacuum_eV": {"r²SCAN+rVV10": [-5.36, -4.98], "HSE06+D3(BJ)": [-5.52, -4.79]}, "the_same_at_the_k_points_of_the_adatom's_runs,_which_can_miss_the_edges": {"r²SCAN+rVV10": [-5.35, -4.9], "HSE06+D3(BJ)": [-5.51, -4.7]}}, "free_atom": {"moment_muB": {"r²SCAN+rVV10": 4.0, "rev-vdW-DF2": 3.5, "PBEsol": 4.0, "HSE06+D3(BJ)": 2.0}, "note": "Each is that method's lowest state, while the real atom has 2 unpaired electrons (by ASE's table)."}, "notes_on_the_results": {"doubts": ["At the other site 1 an atom far from the adatom has moved by 0.6 Å, so its energy probably depends on the cell's size.", "For the lowest site, saddle of the hop and clean slab, the program warned in HSE06+D3(BJ) that D3's coefficients switch near this geometry, which affects the adsorption energy.", "In r²SCAN+rVV10, rev-vdW-DF2, PBEsol and HSE06+D3(BJ) the spin differs between a site and its saddle. The barrier assumes that it changes freely, and a crossing of the two states elsewhere on the path could lie higher."]}, "run_times": ["r²SCAN+rVV10 relaxation of a clean slab (72 atoms): 61 s on 16 vCPUs (AMD EPYC).", "search for sites and paths on the learned potential PET-MAD-S v1.6.0 (73 atoms): 632 s on 8 vCPUs (AMD EPYC).", "r²SCAN+rVV10 single points that steer the search in the DFT code, 11 runs (73 atoms): 79 to 317 s each on 16 vCPUs (AMD EPYC, AMD EPYC 9755, Intel Xeon, Intel Xeon 6975P-C).", "search for sites and paths on the learned potential PET-OMat-S v1.0.0, corrected to the DFT points so far, 6 runs (73 atoms): 140 to 694 s each on 8 vCPUs (AMD EPYC).", "r²SCAN+rVV10 points that settle a minimum, and its search for lower states, in the DFT code, 4 runs (73 atoms): 299 to 2,765 s each on 16 vCPUs (AMD EPYC, Intel Xeon, Intel Xeon 6975P-C).", "r²SCAN+rVV10 points that settle a saddle, and its search for lower states, in the DFT code (73 atoms): 824 s on 16 vCPUs (Intel Xeon Platinum 8259CL).", "r²SCAN+rVV10 single point of a clean slab, with the search for lower states, in the DFT code (72 atoms): 67 s on 16 vCPUs (AMD EPYC).", "r²SCAN+rVV10 states of a free atom in the DFT code (1 atoms): 75 s on 8 vCPUs (AMD EPYC).", "r²SCAN+rVV10 single point of a clean slab, for its band edges, in the DFT code (72 atoms): 7 s on one H100.", "r²SCAN+rVV10 single points for the adatom's vibrations in the DFT code, 2 runs (73 atoms): 104 to 183 s each on 16 vCPUs (AMD EPYC).", "rev-vdW-DF2 relaxation of a clean slab, 2 runs (72 atoms): 26 to 85 s each on 16 vCPUs (AMD EPYC).", "rev-vdW-DF2 single point of a clean slab, with the search for lower states, in the DFT code (72 atoms): 47 s on 16 vCPUs (AMD EPYC).", "rev-vdW-DF2 states of a free atom in the DFT code (1 atoms): 124 s on 8 vCPUs (AMD EPYC).", "rev-vdW-DF2 points that settle a minimum, and its search for lower states, in the DFT code (73 atoms): 168 s on 16 vCPUs (Intel Xeon).", "rev-vdW-DF2 points that settle a saddle, and its search for lower states, in the DFT code (73 atoms): 1,238 s on 16 vCPUs (Intel Xeon).", "PBEsol relaxation of a clean slab, 2 runs (72 atoms): 13 to 61 s each on 16 vCPUs (AMD EPYC).", "PBEsol single point of a clean slab, with the search for lower states, in the DFT code (72 atoms): 36 s on 16 vCPUs (AMD EPYC).", "PBEsol states of a free atom in the DFT code (1 atoms): 69 s on 8 vCPUs (AMD EPYC).", "PBEsol points that settle a minimum, and its search for lower states, in the DFT code (73 atoms): 227 s on 16 vCPUs (Intel Xeon).", "PBEsol points that settle a saddle, and its search for lower states, in the DFT code (73 atoms): 280 s on 16 vCPUs (Intel Xeon).", "HSE06+D3(BJ) single point of a clean slab, with the search for lower states, in the DFT code (72 atoms): 26 s on one H100.", "HSE06+D3(BJ) states of a free atom in the DFT code (1 atoms): 41 s on 8 vCPUs (AMD EPYC).", "HSE06+D3(BJ) single point of a clean slab, for its band edges, in the DFT code (72 atoms): 10 s on one H100.", "HSE06+D3(BJ) single points, with the search for lower states, in the DFT code (73 atoms): 53 s on one H100."]}